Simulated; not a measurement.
{"formula": "NpFeRh2", "space_group": "P4/mmm", "property": "optical response and colour of a metal", "method": {"name": "r²SCAN", "program": "dft", "known_error": "In our tests on 21 metals, its reflectance near 633 nm missed the measured one by 4 percentage points in the median, but by 19 to 28 in copper, TiN and AuAl₂, and in an earlier test by 38 in VN."}, "notes": ["The spectrum is that of independent particles, without local fields or spin–orbit coupling. The free electrons' damping isn't calculated, but taken as 0.1 eV. The transitions between bands are smeared by 0.1 eV, and their lifetimes, which would smooth peaks and dips, are left out.", "A reflectance is a flat surface's at normal incidence, and the colour is that of its mirror reflection in daylight. They and ε are means over polarisations. The film is free-standing and has that mean ε, and the sunlight is AM1.5G. The sphere is far smaller than the wavelength, and a value for a range is a mean over photon energy.", "These are the figures of the magnetic order that is given, and can change much with that order. The plasma energy and colour can be far off if the moments are false. Correlation, which makes the electrons of a narrow f band heavier, is left out, so the real plasma energies are probably lower. r²SCAN misplaces the f levels of Np, so the transitions from or to them are unreliable.", "The lowest plasmon is taken as the first energy at which ε₁ rises through zero with an ε₂ under 2, or under 5 if that zero is sharp. The strongest peak of energy loss can lie far higher. Over 8 eV ε₁ often grazes zero, so the plasmon can be many eV wide, and another zero could have counted. Its energy hasn't been tested against measurement.", "The remaining notes are on the crystal's structure and ground state.", "r²SCAN puts the magnetic metals Cr, Fe and Co too low in energy beside many of their compounds, so one that has been made can seem unstable, most of all where that element is among its competing phases.", "A partly filled 5f shell has several states in r²SCAN, and a calculation can end in one that is up to 0.1 eV per atom above the lowest, with another gap and another ranking of the magnetic orders. In our tests, r²SCAN's volumes for metals with moments on uranium, plutonium or americium ran from 6% too small to 15% too large.", "The ground state's moments on neptunium are the spins alone, without the orbital moments that spin–orbit coupling brings. The real moments on neptunium, and their order, may be quite different, and in many such metals they vanish.", "DFT can miss strong correlation in the 5f bands of neptunium, so the real states at the Fermi level may be quite different.", "r²SCAN can give a metal moments that are too large, or that the real one lacks, and can choose the wrong order."], "values": {"unscreened_plasma_energy_of_free_electrons_eV": 4.62, "least_unscreened_plasma_energy_over_polarisations_eV": 4.42, "polarisation_of_plasmon_and_onset": "none, as they are those of the mean ε", "lowest_plasmon_eV": 11.91, "interband_onset_eV": null, "reflectance_percent": {"450 nm": 49, "550 nm": 53, "633 nm": 52, "650 nm": 51}, "permittivity_at_633_nm": {"ε1": 6.7, "ε2": 21}, "interband_ε2": {"0.5 eV": 45, "0.75 eV": 33, "1 eV": 29, "1.25 eV": 25, "1.5 eV": 25, "2 eV": 21, "3 eV": 17, "5 eV": 15}, "colour_CIELAB": {"L*": 78, "a*": -2, "b*": 4, "C*": 4}, "sunlight_absorbed_by_an_opaque_piece_percent": 43, "daylight_through_a_10_nm_film_percent": 20, "width_of_hyperbolic_range_eV": 0.0, "absorption_of_a_small_sphere_in_water_um2_per_um3": {"400 to 700 nm": 12, "700 to 1350 nm": 5.5}, "mean_interband_ε2_from_800_to_2500_nm": 30}, "structure": {"cell": {"a": 4.136, "c": 3.757}, "sites": [["Np", "1a", 0, 0, 0], ["Fe", "1c", 0.5, 0.5, 0], ["Rh", "2e", 0, 0.5, 0.5]], "relaxed_in": "r²SCAN", "starting_structure": "a calculated one from the Alexandria database"}, "ground_state": {"method": "r²SCAN", "program": "dft", "energy_above_hull_meV_per_atom": 32, "magnetic_order": "ferrimagnetic"}, "notes_on_the_results": {"notes": ["The free electrons' plasma energy is 4.62 eV (4.7 across c and 4.4 along c). The mean ε₁ first rises through zero at 1.25 eV, but with an ε₂ of 26 that is too damped to count as a plasmon. The lowest zero that is sharp, or has little loss, is the plasmon at 11.91 eV.", "The mean ε₂ of the transitions between bands is already over 1 at 0.3 eV, the lowest energy that is looked at, so no onset is given. A clear window, in which it stays under 1 just above the plasmon, is looked for only where the plasmon lies under 5 eV.", "At 633 nm, depending on the polarisation, it reflects 53% across c and 49% along c, a contrast of 4 points.", "The absorption of a small sphere of it in water has no strong, clear peak between 0.5 and 5 eV, but rises to 36 μm² per μm³ by 5 eV. The sphere's plasmon needs ε₁ near −3.5 and a small ε₂.", "From 3.90 eV to 4.70 eV, ε₁ is negative for one polarisation and positive for another, and that is the widest of several such stretches. But to count as hyperbolic it has to be larger in size than ε₂ in both, and no such range is 0.05 eV wide. Within that stretch it comes nearest at 4.43 eV, where ε is −2.4 + 14i across c and 3.2 + 20i along c."]}, "run_times": {"this_property": ["r²SCAN single point with independent-particle optics (4 atoms, 3,072 k-points, 47 empty bands, k·p interpolation between the k-points, spin-polarised): 17 min on 16 vCPUs (Intel Xeon)."]}}